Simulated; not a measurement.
{"formula": "Tl2MnIn2Cl6", "space_group": "C2/m", "property": "altermagnetism and spin splitting", "method": {"name": "r²SCAN+U+rVV10 (U = 1.7 eV on Mn)", "program": "dft", "known_error": "Its classing of a given order agreed with a second analysis for all 137 antiferromagnets in our tests, so it is as sure as the calculated order and structure."}, "notes": ["The values leave out spin–orbit coupling.", "The remaining notes are on the crystal's structure and ground state.", "In our tests on five chlorides and bromides, the gap in r²SCAN with a U was up to 1.5 eV too narrow.", "r²SCAN+U+rVV10 can choose the wrong magnetic order, or give one to a crystal that really has none."], "values": {"is_altermagnet": false, "largest_spin_moment_within_a_sphere_μB": 4.5}, "structure": {"cell": {"a": 8.2, "b": 11.595, "c": 7.258, "beta": 104.96}, "sites": [["Tl", "4g", 0, 0.2017, 0], ["Mn", "2c", 0, 0, 0.5], ["In", "4h", 0, 0.3562, 0.5], ["Cl", "4i", 0.1645, 0, 0.2437], ["Cl", "8j", 0.1952, 0.1549, 0.6887]], "relaxed_in": "r²SCAN+U+rVV10 (U = 1.7 eV on Mn)", "starting_structure": "a calculated one from the Alexandria database"}, "ground_state": {"method": "r²SCAN+U+rVV10", "program": "dft", "energy_above_hull_meV_per_atom": 68, "magnetic_order": "antiferromagnetic"}, "notes_on_the_results": {"notes": ["In the calculated order, spins are parallel out to 7.10 Å, and opposed in all of the Mn–Mn pairs at 7.26 Å and in none at 8.20 Å. The real crystal's pattern can be another.", "It isn't an altermagnet, since a translation takes one spin's atoms to the other's, which makes the two spins' bands the same at every k-point. None of the orders that were searched is one.", "The remaining notes are on the crystal's structure and ground state.", "The spins lie 7.1 Å or more apart and hardly couple, so they would be paramagnetic at all but the lowest temperatures."]}}